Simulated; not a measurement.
{"material": "amorphous Al₇₀Ta₃₀ oxide", "family": "amorphous high-κ oxides", "design": {"base": "Al", "second": "Ta", "second_percent": 30, "third": null, "third_percent": 0, "fourth": null, "fourth_percent": 0, "nitrogen": 0}, "nominal_atomic_percent": {"Al": 25.0, "O": 64.29, "Ta": 10.71}, "method": "One cell of this glass, which learned potentials quenched from the melt and DFT then relaxed. One cell's values scatter about the glass's. Springs kept the hot anions from pairing. So fast a quench leaves more disorder than a real glass has, and the composition may really crystallise or unmix. VASP then calculated the cells in r²SCAN+rVV10 at one k-point, without spin. A cell counts as relaxed if no force is over 0.15 eV/Å. A learned potential proposes how the ions follow a strain or a field, and directions in which it slides are pinned. That can leave one cell's modulus a fifth too high. The moduli are Voigt's averages, an upper bound. Neighbours are counted within 1.32 times the cation's usual distance to its three nearest anions, and their means are over the cations. The mean bond length averages each kind of bond's median. The formation energy is from the elements' crystals and molecules, whose runs had their own cutoff and k-meshes, with no correction. The electrons' responses are plain r²SCAN's. The spectrum is of independent electrons on a finer mesh, with the empty bands raised by HSE06's shift. Tauc's line is fitted where α is 30,000 to 200,000 per cm, and no gap is given where it ends well below the cells' lowest transitions. The index is at 633 nm, from ε∞ in a finite field, with that spectrum's dispersion.", "check_against_measurements": {"summary": "Against measurements on dense films and bulk glasses of oxides and oxynitrides, this method's mean error, and its root-mean-square error in a change, were: density 1% low and 5% (45 cases); Young's modulus 18% low and 21% (29 cases); index 1% high and 3% (34 cases); dielectric constant κ 3% low and 37% (76 cases); Tauc gap 13% low and 23% (31 cases, and 1 with no value). Over amorphous materials of all sorts, they were 1% high and 2% for 50 bond lengths, and 1% high and 13% for 53 coordination numbers. No formation energy or thermal conductivity was compared.", "properties": {"density": {"bar": "met", "least_change_taken_as_resolved": "12%"}, "Young's modulus": {"bar": "missed, with an error in a change of 21% (23% among films), against a bar of 11% and 64% for predicting no change", "least_change_taken_as_resolved": "26%"}, "refractive index": {"bar": "missed, with an error in a change of 4.1% among films, against a bar of 3.5% and 19% for predicting no change", "least_change_taken_as_resolved": "7%"}, "dielectric constant κ": {"bar": "missed, with an error in a change of 37% (45% among films), against a bar of 15% and 90% for predicting no change", "least_change_taken_as_resolved": "57%"}, "Tauc gap": {"bar": "missed, with an error in a change of 23%, against a bar of 9% and 39% for predicting no change", "least_change_taken_as_resolved": "26%"}, "mean bond length": {"bar": "missed, with an error in a change of 2.7% among films, against a bar of 2% and 22% for predicting no change", "least_change_taken_as_resolved": "4%"}, "mean coordination number": {"bar": "missed, with an error in a change of 13% (15% among films), against a bar of 10% and 69% for predicting no change", "least_change_taken_as_resolved": "17%"}}}, "atoms_in_the_cell": {"Al": 26, "O": 64, "Ta": 10}, "density_g_per_cm3": 4.964, "youngs_modulus_gpa": 125.671, "mean_coordination": 4.889, "mean_bond_length_angstrom": 1.869, "formation_energy_ev_per_atom": -3.136, "static_dielectric_constant": 10.582, "refractive_index": 1.808, "tauc_gap_ev": 5.164, "bulk_modulus_gpa": 94.45, "shear_modulus_gpa": 49.158, "electronic_dielectric_constant": 3.188, "hse06_gap_between_levels_at_gamma_ev": 4.923, "failures": [], "structure_from_the_learned_potential": {"cubic_cell_side_angstrom": 10.589, "positions_angstrom": {"Al": [[2.664, 6.261, 0.573], [6.759, 7.488, 9.638], [5.301, 6.593, 5.893], [0.161, 5.95, 8.615], [3.676, 9.162, 10.357], [7.703, 1.722, 6.23], [4.1, 10.453, 2.926], [4.482, 2.43, 3.641], [9.513, 3.282, 4.649], [0.779, 5.239, 5.695], [4.576, 2.702, 6.955], [1.404, 3.113, 2.715], [6.376, 4.235, 4.691], [10.013, 0.226, 6.393], [7.436, 3.518, 2.257], [8.046, 6.695, 3.324], [1.832, 0.262, 4.305], [8.047, 2.948, 10.336], [5.418, 1.438, 0.552], [10.359, 0.628, 10.587], [8.748, 6.019, 0.53], [0.262, 6.085, 3.108], [2.143, 8.328, 2.455], [0.364, 3.503, 10.285], [10.236, 8.246, 4.816], [1.287, 2.708, 7.074]], "O": [[7.919, 3.446, 5.709], [7.087, 0.033, 5.801], [5.926, 3.427, 3.127], [4.969, 5.645, 4.384], [2.375, 9.993, 2.818], [3.61, 7.483, 3.08], [6.487, 7.593, 3.087], [10.317, 5.136, 10.129], [6.986, 2.249, 0.931], [4.281, 2.776, 0.039], [2.592, 5.6, 9.587], [3.408, 1.539, 7.991], [10.291, 6.381, 4.937], [1.72, 5.798, 2.002], [1.296, 5.548, 7.346], [4.823, 1.281, 2.232], [9.368, 6.472, 2.126], [8.651, 7.29, 9.856], [9.881, 8.987, 6.663], [10.585, 10.098, 4.563], [9.723, 10.024, 9.518], [7.848, 3.434, 8.687], [4.724, 4.054, 8.11], [5.08, 3.033, 5.293], [1.533, 3.038, 0.913], [7.35, 8.817, 8.456], [8.551, 0.733, 7.56], [5.084, 7.999, 10.136], [6.66, 6.03, 8.671], [0.168, 4.247, 3.48], [9.292, 1.481, 5.273], [9.257, 5.852, 7.602], [2.79, 3.569, 6.634], [6.345, 0.575, 9.733], [8.771, 2.54, 3.089], [0.418, 7.634, 8.868], [0.999, 0.962, 6.901], [6.902, 6.815, 0.768], [4.909, 10.02, 7.358], [8.148, 4.381, 0.817], [2.37, 9.675, 5.698], [4.244, 5.841, 1.365], [9.685, 2.265, 10.343], [4.67, 9.301, 1.545], [7.876, 10.386, 3.311], [6.476, 5.319, 6.16], [8.536, 8.071, 4.339], [7.709, 4.998, 3.615], [0.713, 7.861, 3.327], [6.255, 7.988, 5.898], [3.412, 1.13, 4.306], [2.185, 5.659, 4.707], [1.383, 3.091, 8.859], [10.01, 0.169, 1.612], [1.446, 0.665, 10.262], [0.832, 1.656, 3.556], [3.109, 3.599, 3.113], [3.961, 6.548, 6.988], [2.765, 9.178, 8.738], [6.173, 1.831, 7.269], [3.928, 0.356, 10.411], [5.122, 9.67, 4.076], [0.126, 3.607, 6.017], [2.509, 8.037, 0.686]], "Ta": [[5.278, 7.506, 1.615], [7.644, 4.929, 7.617], [6.624, 0.034, 8.019], [2.82, 1.901, 9.935], [3.041, 10.265, 7.313], [6.789, 9.212, 4.59], [9.464, 0.697, 3.272], [9.441, 8.545, 8.557], [3.223, 5.123, 7.874], [3.406, 5.534, 3.359]]}}, "structure_relaxed_by_dft": {"cubic_cell_side_angstrom": 10.574, "positions_angstrom": {"Al": [[2.653, 6.238, 0.58], [6.759, 7.471, 9.627], [5.304, 6.6, 5.896], [0.151, 5.953, 8.6], [3.664, 9.156, 10.331], [7.695, 1.729, 6.228], [4.092, 10.438, 2.938], [4.475, 2.427, 3.645], [9.516, 3.271, 4.643], [0.785, 5.231, 5.694], [4.568, 2.7, 6.946], [1.397, 3.111, 2.707], [6.361, 4.242, 4.678], [9.996, 0.222, 6.376], [7.423, 3.522, 2.254], [8.026, 6.696, 3.295], [1.819, 0.261, 4.304], [8.035, 2.928, 10.325], [5.408, 1.434, 0.558], [10.355, 0.622, 0.001], [8.742, 6.003, 0.524], [0.259, 6.075, 3.106], [2.141, 8.323, 2.452], [0.364, 3.503, 10.267], [10.226, 8.231, 4.81], [1.306, 2.696, 7.066]], "O": [[7.915, 3.447, 5.693], [7.074, 0.051, 5.787], [5.901, 3.441, 3.109], [4.975, 5.665, 4.378], [2.369, 9.99, 2.811], [3.603, 7.475, 3.072], [6.474, 7.603, 3.08], [10.304, 5.135, 10.117], [6.978, 2.237, 0.943], [4.289, 2.779, 0.03], [2.594, 5.572, 9.589], [3.394, 1.544, 7.971], [10.283, 6.368, 4.933], [1.717, 5.78, 2.012], [1.294, 5.541, 7.343], [4.802, 1.285, 2.24], [9.361, 6.464, 2.116], [8.647, 7.275, 9.841], [9.862, 8.971, 6.638], [10.565, 10.085, 4.555], [9.695, 10.022, 9.509], [7.857, 3.409, 8.676], [4.736, 4.061, 8.087], [5.08, 3.031, 5.285], [1.53, 3.032, 0.912], [7.335, 8.798, 8.444], [8.546, 0.727, 7.544], [5.082, 7.994, 10.121], [6.662, 6.011, 8.665], [0.167, 4.237, 3.476], [9.28, 1.479, 5.265], [9.243, 5.831, 7.584], [2.798, 3.573, 6.624], [6.326, 0.574, 9.722], [8.758, 2.541, 3.086], [0.412, 7.636, 8.847], [1.011, 0.946, 6.887], [6.894, 6.802, 0.772], [4.887, 10.017, 7.346], [8.139, 4.369, 0.812], [2.348, 9.628, 5.673], [4.235, 5.822, 1.369], [9.68, 2.257, 10.341], [4.656, 9.299, 1.546], [7.855, 10.367, 3.298], [6.458, 5.313, 6.151], [8.528, 8.057, 4.321], [7.688, 5.001, 3.595], [0.719, 7.849, 3.325], [6.278, 7.982, 5.917], [3.406, 1.122, 4.333], [2.189, 5.648, 4.71], [1.379, 3.084, 8.843], [10.002, 0.153, 1.609], [1.453, 0.647, 10.242], [0.831, 1.657, 3.553], [3.095, 3.581, 3.118], [3.955, 6.563, 6.977], [2.753, 9.158, 8.717], [6.167, 1.837, 7.264], [3.923, 0.359, 10.405], [5.106, 9.655, 4.089], [0.143, 3.591, 6.006], [2.516, 8.019, 0.689]], "Ta": [[5.258, 7.503, 1.605], [7.632, 4.901, 7.599], [6.606, 0.033, 8.003], [2.816, 1.906, 9.922], [3.004, 10.249, 7.288], [6.784, 9.198, 4.581], [9.45, 0.697, 3.264], [9.414, 8.545, 8.535], [3.225, 5.127, 7.863], [3.408, 5.515, 3.356]]}}, "run_times": ["melt and quench on the learned potential PET-MAD-S 1.6, 4 runs (100 to 101 atoms): 6,204 to 6,573 s each on 4 vCPUs (AMD EPYC).", "r²SCAN+rVV10 relaxation in VASP, 6 runs (100 to 101 atoms): 258 to 634 s each on 16 vCPUs (AMD EPYC, Intel Xeon).", "r²SCAN response to a field in VASP, 4 runs (100 to 101 atoms): 658 to 1,404 s each on 16 vCPUs (AMD EPYC, Intel Xeon).", "r²SCAN+rVV10 force constants in VASP, 4 runs (100 to 101 atoms): 365 to 832 s each on 16 vCPUs (AMD EPYC, Intel Xeon).", "r²SCAN+rVV10 elastic constants in VASP, 6 runs (100 to 101 atoms): 589 to 1,358 s each on 16 vCPUs (AMD EPYC).", "HSE06 levels in VASP, 4 runs (100 to 101 atoms): 77 to 255 s each on 16 vCPUs (AMD EPYC, Intel Xeon).", "r²SCAN optical spectrum in VASP, 4 runs (100 to 101 atoms): 444 to 946 s each on 16 vCPUs (AMD EPYC, Intel Xeon).", "melt and quench on the learned potential PET-MAD-S 1.6 (with VASP's single points, to correct its pressure), 2 runs (101 atoms): 3,114 to 3,318 s each on 4 vCPUs (Intel Xeon)."]}